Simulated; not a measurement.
{"formula": "FeCoNiIr", "space_group": "Pmmm", "property": "plasma frequency and Fermi velocity", "method": {"name": "r²SCAN", "program": "The DFT code and BoltzTraP2 26.3.1", "known_error": "In our tests on 28 metals, its plasma frequencies missed the measured ones by 13% in the median and were mostly too high, most of all in the magnets Fe and FeSn, at 1.7 and 2.6 times the measured."}, "notes": ["BoltzTraP2 interpolated the bands from 1710 irreducible k-points. The sums over the Fermi surface are at 300 K, without spin–orbit coupling. The plasma frequency is Drude's, unscreened. All electrons are taken to have one mean free path λ, which isn't calculated. Correlations that make electrons heavier are left out.", "These are the figures of the magnetic order that is given, and can change much with that order.", "The remaining notes are on the crystal's structure and ground state.", "r²SCAN puts the magnetic metals Cr, Fe and Co too low in energy beside many of their compounds, so one that has been made can seem unstable, most of all where that element is among its competing phases.", "r²SCAN can give a metal moments that are too large, or that the real one lacks, and can choose the wrong order."], "values": {"plasma_frequency_eV": 6.15, "rms_fermi_velocity_1e5_m_per_s": 4.61, "resistivity_times_mean_free_path_1e-16_ohm_m2": 6.82, "lowest_plasma_frequency_eV": 6.01, "highest_plasma_frequency_eV": 6.3, "resistivity_times_mean_free_path_along_best_axis_1e-16_ohm_m2": 6.41, "resistivity_times_mean_free_path_along_worst_axis_1e-16_ohm_m2": 7.09, "spin_polarisation_of_current_percent": 22}, "structure": {"cell": {"a": 3.565, "b": 3.703, "c": 3.661}, "sites": [["Fe", "1a", 0, 0, 0], ["Co", "1f", 0.5, 0.5, 0], ["Ni", "1d", 0.5, 0, 0.5], ["Ir", "1g", 0, 0.5, 0.5]], "relaxed_in": "r²SCAN", "starting_structure": "a calculated one from the Alexandria database"}, "ground_state": {"method": "r²SCAN", "program": "dft", "energy_above_hull_meV_per_atom": 45, "magnetic_order": "ferromagnetic"}, "notes_on_the_results": {"notes": ["The plasma frequency is 6.30 eV along c, 6.12 along a and 6.01 along b, with a root mean square of 6.15.", "The resistivity times λ is 6.41 × 10⁻¹⁶ Ω m² along c, 7.00 along b and 7.09 along a, with a harmonic mean of 6.82.", "The mean plasma frequency is 4.79 eV for the majority spin and 3.85 eV for the minority spin, which add in squares. In these sums the two spins have 0.28 and 0.55 states per eV and atom, with root-mean-square velocities of 6.19 and 3.54 × 10⁵ m/s. With one relaxation time, the current's spin polarisation is 22%, in favour of the majority spin."]}, "run_times": {"this_property": ["r²SCAN single point with band energies, 7 runs (4 atoms, 4,368 k-points, spin-polarised): from 13 s (bands at 570 k-points) to 20 s (bands at 637 k-points) on 16 vCPUs (AMD EPYC), summing to 2.0 min.", "BoltzTraP2, band interpolation and Boltzmann transport, 3 runs (4 atoms): from 19 s (14 bands, 250 irreducible k-points) to 36 s (15 bands, 1,710 irreducible k-points) on 4 vCPUs (AMD EPYC), summing to 76 s.", "Together these used 37 vCPU-minutes."]}}